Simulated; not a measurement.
{"formula": "CaRh2Ga9", "space_group": "P6/mmm", "property": "relaxed structure and formation energy", "method": {"name": "r²SCAN", "program": "dft", "known_error": "On alloys and other crystals with few anions or none in our tests, it missed measured formation enthalpies by 0.05 eV per atom and volumes by 1.5% on average. Its competing phases and elements may have used any of our builds. Put on one zero, their energies agreed within 0.13 meV per atom in nine of ten, but about one magnetic run in fifty ended in another state."}, "notes": ["A learned potential took the relaxation's first steps, and DFT finished it. No distortion of lower symmetry was looked for, except any that an order of spins or orbitals brings, so the crystal may be unstable against one.", "The hull is built from a list of measured and predicted phases of these elements, in the same method. Most of those were relaxed by a learned potential and then loosely by DFT, which in a few left the potential's cell as it was.", "In our tests the cohesive energies of 22 transition metals missed by 0.4 eV per atom on average, and a compound carries its elements' errors in proportion.", "The states at the Fermi level are averaged over about 0.1 eV.", "A label such as Ga1 counts that element's sites, in the structure's order.", "The formation energy is relative to fcc Ca, fcc Rh and α-Ga.", "Our list of phases has no other structure of this formula, so none was compared."], "structure": {"cell": {"a": 8.097, "c": 3.806}, "sites": [["Ca", "1a", 0, 0, 0], ["Rh", "2c", "1/3", "2/3", 0], ["Ga", "3f", 0.5, 0, 0], ["Ga", "6m", 0.2001, 0.4002, 0.5]], "relaxed_in": "r²SCAN", "before_relaxation": {"source": "a calculated one from the Alexandria database", "space_group": "P6/mmm", "cell": {"a": 8.219, "c": 3.805}, "sites": [["Ca", "1a", 0, 0, 0], ["Rh", "2c", "1/3", "2/3", 0], ["Ga", "3f", 0.5, 0, 0], ["Ga", "6m", 0.1986, 0.3972, 0.5]]}}, "values": {"formation_energy_eV_per_atom": -0.422, "energy_above_hull_meV_per_atom": 55, "cohesive_energy_eV_per_atom": 3.63, "band_gap_eV": 0.0, "states_at_fermi_level_per_eV_per_atom": 0.22, "unenhanced_sommerfeld_coefficient_mJ_per_K2_per_mol_of_atoms": 0.52, "density_g_per_cm3": 6.71, "volume_Å3_per_atom": 18.01, "magnetic_order": "none", "dimensions_of_bonding": 3, "is_polar": false, "nearest_neighbours_Å": {"Rh–Ga": 2.34, "Ca–Ga": 3.39}, "neighbours": {"Ca": "12 Ga at 3.39 Å and 2 Ca at 3.81 Å", "Rh": "9 Ga (3 at 2.34 and 6 at 2.67 Å) [tricapped trigonal prism]", "Ga1": "2 Rh at 2.34 Å (180° apart) and 8 Ga at 2.87 Å", "Ga2": "2 Rh at 2.67 Å, 8 Ga (2 at 2.81, 4 at 2.87 and 2 at 3.24 Å) and 2 Ca at 3.39 Å"}, "shortest_distances_of_other_pairs_Å": {"Rh–Rh": 3.81}, "lowest_mixture_of_other_formulas": [{"formula": "CaRh2Ga8", "space_group": "Pbam", "share_of_atoms": 0.776, "formation_energy_eV_per_atom": -0.516, "structure_is_by_analogy": true}, {"formula": "Rh4Ga21", "space_group": "Cmce", "share_of_atoms": 0.16, "formation_energy_eV_per_atom": -0.308, "structure_is_from": "the Materials Project"}, {"formula": "CaGa4", "space_group": "I4/mmm", "share_of_atoms": 0.064, "formation_energy_eV_per_atom": -0.422, "structure_is_from": "the Materials Project"}], "energy_above_that_mixture_meV_per_atom": 55}, "notes_on_the_results": {"notes": ["No moments survive from a start with parallel spins."]}, "run_times": {"relaxation_and_ground_state": ["The learned potential PET-MAD, first guess at the structure, which DFT may not use (12 atoms): 21 s on 4 vCPUs (AMD EPYC).", "r²SCAN single point, 4 runs (12 atoms): from 8 s (225 k-points, light settings) to 16 s (468 k-points) on 4 vCPUs (AMD EPYC), summing to 51 s.", "r²SCAN relaxation (12 atoms, 250 k-points, 5 steps): 8 s on 16 vCPUs (AMD EPYC).", "r²SCAN single point with band energies (12 atoms, 250 k-points, bands at 108 k-points): 10 s on 16 vCPUs (AMD EPYC).", "Together these used 9.6 vCPU-minutes."]}}